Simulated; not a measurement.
{"formula": "Mg2CrTaO6", "space_group": "P2_1/m", "property": "infrared spectrum", "method": {"name": "r²SCAN+U (U = 1 eV on Cr), from the harmonic vibrations at Γ and the Born charges, with those charges from Berry phases, and with the electronic permittivity in HSE06", "program": "dft", "known_error": "In our tests of r²SCAN on 200 measured infrared and Raman lines of 41 crystals, half of the frequencies were within 1.6% and nine in ten within 7%, soft ones worst, but no intensity was compared with a measurement; none of those tests was on a magnet."}, "notes": ["In our tests HSE06's electronic permittivity was 5% below the measured one in MnO, and 7 to 25% below PBEsol+U's in four oxides.", "By symmetry, the optical modes are 14Ag + 10Bg, seen in Raman spectra alone; and 15Au + 18Bu, seen in infrared spectra alone.", "Only a few kinds of bond are examined in naming a mode's motion, so it may also stretch others.", "The lines are at their harmonic, transverse frequencies, and a negative one is imaginary. Stability away from Γ wasn't calculated. Intensities are areas, averaged over directions and for a mole of the formula as it's written. A relative one has the largest as 100, and is null where symmetry forbids the line. Brackets give the direction of the field that is absorbed. Only the main shares of the kinetic energy are given.", "The values leave out spin–orbit coupling.", "The remaining notes are on the crystal's structure and ground state.", "In our tests on oxides, the gap in r²SCAN with a U missed measured ones by 0.5 eV on average, and was about as often too wide as too narrow.", "r²SCAN+U can choose the wrong magnetic order, or give one to a crystal that really has none."], "caution": "Some of these results are doubtful; see the notes after them.", "structure": {"cell": {"a": 5.109, "b": 7.505, "c": 5.321, "beta": 90.26}, "sites": [["Mg", "2e", 0.0126, 0.25, 0.4315], ["Mg", "2e", 0.4978, 0.25, 0.9592], ["Cr", "2a", 0, 0, 0], ["Ta", "2d", 0.5, 0, 0.5], ["O", "2e", 0.6313, 0.25, 0.5623], ["O", "2e", 0.8724, 0.25, 0.069], ["O", "4f", 0.1825, 0.067, 0.6822], ["O", "4f", 0.3227, 0.0675, 0.1876]], "relaxed_in": "r²SCAN+U (U = 1 eV on Cr)", "starting_structure": "a calculated one from the Alexandria database"}, "values": {"infrared_active_lines": 33, "strongest_line_cm-1": null, "as_calculated_for_the_unstable_structure": {"strongest_line_cm-1": 353, "its_intensity_km_per_mol": 1223, "total_intensity_km_per_mol": 10874, "highest_polar_longitudinal_frequency_cm-1": 822, "lines": [{"frequency_cm-1": -73, "symmetry": "Au (∥ b)", "relative_intensity": 53, "raman_active": false, "kinetic_energy": "O 59%, Mg 20%, Ta 17%"}, {"frequency_cm-1": 102, "symmetry": "Au (∥ b)", "relative_intensity": 3, "raman_active": false, "kinetic_energy": "Ta 66%, O 21%"}, {"frequency_cm-1": 121, "symmetry": "Bu (⊥ b)", "relative_intensity": 7, "raman_active": false, "kinetic_energy": "Mg 38%, O 29%, Ta 22%"}, {"frequency_cm-1": 130, "symmetry": "Au (∥ b)", "relative_intensity": 19, "raman_active": false, "kinetic_energy": "Ta 41%, O 33%, Cr 22%"}, {"frequency_cm-1": 141, "symmetry": "Bg", "relative_intensity": null, "raman_active": true, "kinetic_energy": "Mg 62%, O 38%"}, {"frequency_cm-1": 161, "symmetry": "Bu (⊥ b)", "relative_intensity": 19, "raman_active": false, "kinetic_energy": "Mg 44%, Ta 22%, O 21%"}, {"frequency_cm-1": 162, "symmetry": "Au (∥ b)", "relative_intensity": 12, "raman_active": false, "kinetic_energy": "Ta 57%, Mg 24%"}, {"frequency_cm-1": 167, "symmetry": "Ag", "relative_intensity": null, "raman_active": true, "kinetic_energy": "O 52%, Mg 48%"}, {"frequency_cm-1": 201, "symmetry": "Bu (⊥ b)", "relative_intensity": 10, "raman_active": false, "kinetic_energy": "Ta 71%, O 18%"}, {"frequency_cm-1": 202, "symmetry": "Au (∥ b)", "relative_intensity": 3, "raman_active": false, "kinetic_energy": "Mg 89%"}, {"frequency_cm-1": 208, "symmetry": "Au (∥ b)", "relative_intensity": 0, "raman_active": false, "kinetic_energy": "O 63%, Ta 29%"}, {"frequency_cm-1": 224, "symmetry": "Bu (⊥ b)", "relative_intensity": 34, "raman_active": false, "kinetic_energy": "O 50%, Mg 34%"}, {"frequency_cm-1": 226, "symmetry": "Bg", "relative_intensity": null, "raman_active": true, "kinetic_energy": "O 74%, Mg 26%"}, {"frequency_cm-1": 243, "symmetry": "Ag", "relative_intensity": null, "raman_active": true, "kinetic_energy": "Mg 85%"}, {"frequency_cm-1": 248, "symmetry": "Bu (⊥ b)", "relative_intensity": 9, "raman_active": false, "kinetic_energy": "O 37%, Mg 32%, Ta 22%"}, {"frequency_cm-1": 254, "symmetry": "Ag", "relative_intensity": null, "raman_active": true, "kinetic_energy": "Mg 61%, O 39%"}, {"frequency_cm-1": 273, "symmetry": "Au (∥ b)", "relative_intensity": 11, "raman_active": false, "kinetic_energy": "O 43%, Cr 39%"}, {"frequency_cm-1": 284, "symmetry": "Bg", "relative_intensity": null, "raman_active": true, "kinetic_energy": "O 51%, Mg 49%"}, {"frequency_cm-1": 286, "symmetry": "Bu (⊥ b)", "relative_intensity": 16, "raman_active": false, "kinetic_energy": "Cr 69%, O 24%"}, {"frequency_cm-1": 288, "symmetry": "Ag", "relative_intensity": null, "raman_active": true, "kinetic_energy": "Mg 56%, O 44%"}, {"frequency_cm-1": 301, "symmetry": "Ag", "relative_intensity": null, "raman_active": true, "kinetic_energy": "O 78%, Mg 22%"}, {"frequency_cm-1": 304, "symmetry": "Bu (⊥ b)", "relative_intensity": 8, "raman_active": false, "kinetic_energy": "O 51%, Mg 43%"}, {"frequency_cm-1": 312, "symmetry": "Au (∥ b)", "relative_intensity": 35, "raman_active": false, "kinetic_energy": "Cr 64%, O 23%"}, {"frequency_cm-1": 339, "symmetry": "Bu (⊥ b)", "relative_intensity": 12, "raman_active": false, "kinetic_energy": "O 34%, Cr 33%, Mg 25%"}, {"frequency_cm-1": 352, "symmetry": "Au (∥ b)", "relative_intensity": 2, "raman_active": false, "kinetic_energy": "Cr 40%, O 29%, Mg 24%"}, {"frequency_cm-1": 353, "symmetry": "Bu (⊥ b)", "relative_intensity": 100, "raman_active": false, "kinetic_energy": "O 55%, Cr 33%"}, {"frequency_cm-1": 354, "symmetry": "Bg", "relative_intensity": null, "raman_active": true, "kinetic_energy": "O 66%, Mg 34%"}, {"frequency_cm-1": 359, "symmetry": "Ag", "relative_intensity": null, "raman_active": true, "kinetic_energy": "Mg 60%, O 40%"}, {"frequency_cm-1": 382, "symmetry": "Ag", "relative_intensity": null, "raman_active": true, "kinetic_energy": "O 63%, Mg 37%"}, {"frequency_cm-1": 394, "symmetry": "Au (∥ b)", "relative_intensity": 43, "raman_active": false, "kinetic_energy": "O 52%, Cr 41%", "motion": "stretches Cr–O"}, {"frequency_cm-1": 398, "symmetry": "Bu (⊥ b)", "relative_intensity": 18, "raman_active": false, "kinetic_energy": "Mg 55%, O 23%, Cr 16%"}, {"frequency_cm-1": 412, "symmetry": "Au (∥ b)", "relative_intensity": 27, "raman_active": false, "kinetic_energy": "O 52%, Cr 37%", "motion": "stretches Cr–O"}, {"frequency_cm-1": 414, "symmetry": "Bu (⊥ b)", "relative_intensity": 28, "raman_active": false, "kinetic_energy": "O 51%, Mg 29%"}, {"frequency_cm-1": 417, "symmetry": "Bg", "relative_intensity": null, "raman_active": true, "kinetic_energy": "O 79%, Mg 21%"}, {"frequency_cm-1": 427, "symmetry": "Ag", "relative_intensity": null, "raman_active": true, "kinetic_energy": "O 86%"}, {"frequency_cm-1": 444, "symmetry": "Bu (⊥ b)", "relative_intensity": 51, "raman_active": false, "kinetic_energy": "O 54%, Mg 26%"}, {"frequency_cm-1": 456, "symmetry": "Bu (⊥ b)", "relative_intensity": 54, "raman_active": false, "kinetic_energy": "O 82%", "motion": "stretches Cr–O"}, {"frequency_cm-1": 468, "symmetry": "Au (∥ b)", "relative_intensity": 17, "raman_active": false, "kinetic_energy": "O 93%", "motion": "stretches Cr–O"}, {"frequency_cm-1": 468, "symmetry": "Ag", "relative_intensity": null, "raman_active": true, "kinetic_energy": "O 95%"}, {"frequency_cm-1": 487, "symmetry": "Bu (⊥ b)", "relative_intensity": 0, "raman_active": false, "kinetic_energy": "O 68%, Cr 22%"}, {"frequency_cm-1": 498, "symmetry": "Bg", "relative_intensity": null, "raman_active": true, "kinetic_energy": "O 99%"}, {"frequency_cm-1": 504, "symmetry": "Ag", "relative_intensity": null, "raman_active": true, "kinetic_energy": "O 99%"}, {"frequency_cm-1": 522, "symmetry": "Bu (⊥ b)", "relative_intensity": 37, "raman_active": false, "kinetic_energy": "O 84%"}, {"frequency_cm-1": 530, "symmetry": "Ag", "relative_intensity": null, "raman_active": true, "kinetic_energy": "O 91%"}, {"frequency_cm-1": 537, "symmetry": "Bu (⊥ b)", "relative_intensity": 38, "raman_active": false, "kinetic_energy": "O 80%"}, {"frequency_cm-1": 540, "symmetry": "Au (∥ b)", "relative_intensity": 2, "raman_active": false, "kinetic_energy": "O 96%", "motion": "stretches Ta–O and Cr–O"}, {"frequency_cm-1": 541, "symmetry": "Ag", "relative_intensity": null, "raman_active": true, "kinetic_energy": "O 97%"}, {"frequency_cm-1": 556, "symmetry": "Bg", "relative_intensity": null, "raman_active": true, "kinetic_energy": "O 98%", "motion": "stretches Cr–O"}, {"frequency_cm-1": 565, "symmetry": "Au (∥ b)", "relative_intensity": 61, "raman_active": false, "kinetic_energy": "O 98%", "motion": "stretches Ta–O"}, {"frequency_cm-1": 587, "symmetry": "Bu (⊥ b)", "relative_intensity": 86, "raman_active": false, "kinetic_energy": "O 94%", "motion": "stretches Ta–O"}, {"frequency_cm-1": 595, "symmetry": "Au (∥ b)", "relative_intensity": 3, "raman_active": false, "kinetic_energy": "O 98%", "motion": "stretches Ta–O"}, {"frequency_cm-1": 628, "symmetry": "Bu (⊥ b)", "relative_intensity": 70, "raman_active": false, "kinetic_energy": "O 95%", "motion": "stretches Ta–O"}, {"frequency_cm-1": 644, "symmetry": "Bg", "relative_intensity": null, "raman_active": true, "kinetic_energy": "O 100%", "motion": "stretches Ta–O and Cr–O"}, {"frequency_cm-1": 662, "symmetry": "Ag", "relative_intensity": null, "raman_active": true, "kinetic_energy": "O 100%", "motion": "stretches Ta–O"}, {"frequency_cm-1": 720, "symmetry": "Bg", "relative_intensity": null, "raman_active": true, "kinetic_energy": "O 97%", "motion": "stretches Ta–O"}, {"frequency_cm-1": 810, "symmetry": "Ag", "relative_intensity": null, "raman_active": true, "kinetic_energy": "O 100%", "motion": "stretches Ta–O and Cr–O"}, {"frequency_cm-1": 840, "symmetry": "Bg", "relative_intensity": null, "raman_active": true, "kinetic_energy": "O 99%", "motion": "stretches Ta–O"}]}}, "ground_state": {"method": "r²SCAN+U", "program": "dft", "energy_above_hull_meV_per_atom": 101, "magnetic_order": "antiferromagnetic"}, "notes_on_the_results": {"notes": ["The second strongest line, at 587 cm⁻¹, is 86% as strong as the strongest, so a small error could make them change places. No line or strength counts as a value, since the structure is unstable.", "The Born charges, as means over directions and each element's atoms, are 2.20 for Mg, 3.61 for Cr, 6.76 for Ta and −2.46 for O. A line's dipole needn't follow from the mean Born charges, since their principal values run from −4.66 to −1.51 for O.", "An imaginary frequency means that in r²SCAN+U the crystal would distort along that vibration. Moving the atoms along the vibration at 73i cm⁻¹ would lower the space group to P2_1."]}, "run_times": {"this_property": ["r²SCAN+U finite-difference Γ-point phonons with their ground state (40 atoms, 40 k-points, spin-polarised): 50 min on 16 vCPUs (Intel Xeon).", "r²SCAN+U single point with Berry-phase polarisation, 35 runs (40 atoms, 72 k-points, spin-polarised): 42 s to 2.2 min each on 16 vCPUs, summing to 46 min.", "HSE06 single point (40 atoms, 12 k-points, spin-polarised): 1.9 min on 16 vCPUs (Intel Xeon).", "HSE06 DFPT permittivity and Born charges with their ground state (40 atoms, 12 k-points, spin-polarised): 26 min on 32 vCPUs (Intel Xeon).", "Together these used 40 vCPU-hours."]}}